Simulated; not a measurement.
{"formula": "Sc(H2PO4)3", "space_group": "R3c", "property": "band gap under pressure", "method": {"name": "r²SCAN, from cells of slightly less and more volume with the shape and atoms relaxed, at 0 K", "program": "dft", "known_error": "In our tests of r²SCAN on nine mostly stiff crystals without moments, the gap's dE/d ln V was on average 1.0 eV from the measured one and its dE/dP 7 meV per GPa, though a soft crystal's error per GPa can be many times that."}, "notes": ["The remaining notes are on the crystal's structure and ground state.", "The gap in r²SCAN is typically 20 to 30% too narrow, by our tests."], "caution": "Some of these results are doubtful; see the notes after them.", "structure": {"cell": {"a": 8.3, "c": 26.02}, "sites": [["Sc", "6a", 0, 0, -0.0006], ["H", "18b", -0.0162, 0.4967, 0.019], ["H", "18b", 0.0526, 0.2615, 0.7622], ["P", "18b", 0.0105, 0.3314, 0.5836], ["O", "18b", 0.0327, 0.5022, 0.9498], ["O", "18b", 0.0541, 0.2285, 0.544], ["O", "18b", 0.1604, 0.4371, 0.622], ["O", "18b", 0.1798, 0.3813, 0.8889]], "relaxed_in": "r²SCAN", "starting_structure": "a calculated one from the Materials Project"}, "values": {"gap_slope_with_pressure_meV_per_GPa": null, "gap_slope_with_log_volume_eV": null, "least_direct_gap_slope_with_log_volume_eV": null, "hydrostatic_bulk_modulus_GPa": 50.2}, "ground_state": {"method": "r²SCAN", "program": "dft", "energy_above_hull_meV_per_atom": 0, "band_gap_eV": 6.15, "magnetic_order": "none"}, "notes_on_the_results": {"notes": ["With 2% less and more volume (steps of 0.02 in ln V), and the shape and atoms relaxed, the pressure changes by +1.05 and −0.96 GPa, which is a bulk modulus of 50.2 GPa. Each 1% of volume changes a by 0.42% and c by 0.16%.", "The r²SCAN gap changes by +41 meV when squeezed and by −100 meV when stretched. Those make no single slope. The squeezed side alone gives a dE/d ln V of −2.05 eV and the stretched side −5.01, and neither counts as a result.", "The least direct gap changes by +41 meV when squeezed and by −98 meV when stretched. Those make no single slope. The squeezed side alone gives a dE/d ln V of −2.05 eV and the stretched side −4.92, and neither counts as a result."]}, "run_times": {"this_property": ["r²SCAN relaxation in a fixed cell, 5 runs (44 atoms, 108 k-points): from 25 s (2 steps) to 50 s (7 steps) on 16 vCPUs (AMD EPYC), summing to 3.0 min.", "r²SCAN single point with band energies, 3 runs (44 atoms, 25 k-points, bands at 16 k-points): 13 to 15 s each on 16 vCPUs (AMD EPYC), summing to 42 s.", "Together these used 60 vCPU-minutes."]}}